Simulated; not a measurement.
{"formula": "W2Co5Ir", "space_group": "Amm2", "property": "magnetic ground state among collinear orders", "method": {"name": "r²SCAN", "program": "dft", "known_error": "On metals of V to Ni other than oxides and halides in our tests, it told rightly whether a magnet has a net moment or is an antiferromagnet in 82 of 96, made strong magnets' net moments 14% too large on average, and gave moments to 13 of 22 that have no magnetic order. Its competing phases and elements may have used any of our builds. Put on one zero, their energies agreed within 0.13 meV per atom in nine of ten, but about one magnetic run in fifty ended in another state."}, "notes": ["The moments are spins alone, and a site's is that within a sphere whose radius is about 0.4 of its atom's shortest bond.", "A label such as W1 counts that element's sites, in the structure's order.", "The values with spin–orbit coupling rest on a further run, with no atom moved and the spins started along c. All the others leave it out.", "r²SCAN puts the magnetic metals Cr, Fe and Co too low in energy beside many of their compounds, so one that has been made can seem unstable, most of all where that element is among its competing phases.", "Plain r²SCAN's moments in the antiferromagnetic metals that we tested were about right where the measured ones are large, but 1 to 2 μB too high where those are about 2 μB or less. Plain r²SCAN also gives moments, small or large, to many metals that have no magnetic order."], "caution": "Some of these results are doubtful; see the notes after them.", "structure": {"cell": {"a": 4.176, "b": 5.241, "c": 8.851}, "sites": [["W", "2a", 0, 0, 0], ["W", "2b", 0.5, 0, 0.3283], ["Co", "2a", 0, 0, 0.4994], ["Co", "4d", 0, 0.2475, 0.2408], ["Co", "4e", 0.5, 0.2455, 0.5787], ["Ir", "2b", 0.5, 0, 0.822]], "relaxed_in": "r²SCAN", "starting_structure": "a calculated one from the Open Quantum Materials Database"}, "values": {"magnetic_order": "antiferromagnetic", "kind_of_order_is_decided_in_this_method": true, "net_moment_μB_per_formula_unit": 0.0, "site_moments_μB": {"W1": [0.11, -0.11], "W2": [0.06, -0.06], "Co1": [1.25, -1.25], "Co2": [1.13, -1.13], "Co3": [1.17, -1.17], "Ir": [0.09, -0.09]}, "with_spin_orbit": {"sizes_of_spin_moments_μB": {"Co": {"from": 1.13, "to": 1.24}}}, "without_it_on_the_same_k_points": {"sizes_of_spin_moments_μB": {"Co": {"from": 1.14, "to": 1.24}}}, "list_of_orders": [{"order": "the ground state's order (spins opposed in none of the Co1–Co2 pairs at 2.52 Å, none of the Co2–Co3 pairs at 2.53 Å and all of the Co1–Co2 pairs at 2.63 Å)", "energy_meV_per_magnetic_atom": -9.2}, {"order": "parallel spins (0.8 to 1.1 μB on Co)", "energy_meV_per_magnetic_atom": 0}, {"order": "spins opposed in half of the Co1–Co2 pairs at 2.52 Å, half of the Co2–Co3 pairs at 2.53 Å and half of the Co1–Co2 pairs at 2.63 Å", "energy_meV_per_magnetic_atom": 4.4}, {"order": "spins opposed in all of the Co1–Co2 pairs at 2.52 Å, all of the Co2–Co3 pairs at 2.53 Å and none of the Co1–Co2 pairs at 2.63 Å", "energy_meV_per_magnetic_atom": 6.0}]}, "ground_state": {"method": "r²SCAN", "program": "dft", "energy_above_hull_meV_per_atom": 85}, "notes_on_the_results": {"notes": ["By their coarse meshes of k-points, the list's energies can be several meV off.", "Spins are parallel out to 2.59 Å, and opposed in all of the Co1–Co2 pairs at 2.63 Å and in none of the Co2–Co2 pairs at 2.65 Å.", "This is the lowest state found from 22 collinear starts. The list's distances and energies, per Co, are from rougher runs with fewer k-points, on the structure relaxed from parallel spins. With the two compared states relaxed and with the full k-points, this state lies 12.4 meV per Co below parallel spins. The list leaves out further states, from +17.8 up."]}}